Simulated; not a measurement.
{"formula": "CuAlZrS4", "space_group": "Imma", "property": "elastic stiffness", "method": {"name": "r²SCAN, from the stresses under strains of about 1% with the atoms relaxed, at 0 K", "program": "dft", "known_error": "In our tests of r²SCAN on semiconductors and insulators without moments, the bulk modulus was typically 6% from the measured one (167 crystals), and the shear modulus 4%, mostly too high (57). The strained cells have tetrahedra with Blöchl's correction."}, "notes": ["The constants are the independent ones, in Voigt's notation, with x along a and y in the plane of a and b.", "The first three moduli are a polycrystal's, as Hill's means of Reuss's and Voigt's bounds, and they give the sound speeds and the Debye temperature. The hydrostatic bulk modulus is a single crystal's, in the limit of zero pressure. The minimum conductivity is Cahill's estimate of what vibrations alone would carry in the same solid fully disordered, at high temperature, and isn't the crystal's.", "An elastically stable crystal can still have unstable vibrations.", "The remaining notes are on the crystal's structure and ground state.", "r²SCAN puts Cu's and Ag's filled d levels too high, so such a compound's gap is typically 0.6 to 1.1 eV too narrow, and can close."], "values": {"bulk_modulus_GPa": 89.7, "shear_modulus_GPa": 39.8, "young_modulus_GPa": 104, "poisson_ratio": 0.31, "elastically_stable": true, "elastic_constants_GPa": {"C11": 154, "C12": 45.2, "C13": 74.9, "C22": 165, "C23": 64.6, "C33": 120, "C44": 45.6, "C55": 53.3, "C66": 26.3}, "density_g_per_cm3": 3.86, "hydrostatic_bulk_modulus_GPa": 89.6, "bulk_modulus_bounds_GPa": [89.6, 89.9], "shear_modulus_bounds_GPa": [37.6, 42.0], "universal_anisotropy_index": 0.6, "bulk_over_shear_modulus": 2.25, "young_moduli_along_x_y_z_GPa": [108, 130, 72.0], "linear_compressibilities_along_x_y_z_per_TPa": [3.34, 3.43, 4.39], "longitudinal_sound_speed_km_per_s": 6.08, "transverse_sound_speed_km_per_s": 3.21, "mean_sound_speed_km_per_s": 3.59, "debye_temperature_K": 400, "minimum_lattice_thermal_conductivity_W_per_m_K": 0.98}, "structure": {"cell": {"a": 7.148, "b": 7.246, "c": 10.286}, "sites": [["Cu", "4e", 0, 0.25, 0.633], ["Al", "4c", 0.25, 0.25, 0.25], ["Zr", "4a", 0, 0, 0], ["S", "8h", 0, 0.0229, 0.2498], ["S", "8i", 0.2497, 0.25, 0.4929]], "relaxed_in": "r²SCAN", "starting_structure": "a calculated one from the Alexandria database"}, "ground_state": {"method": "r²SCAN", "program": "dft", "energy_above_hull_meV_per_atom": 46, "magnetic_order": "none"}, "run_times": {"this_property": ["r²SCAN relaxation in a fixed cell for the elastic constants, 6 runs (14 atoms, 10×10×10 k-mesh): from 33 s to 42 s (both of those: 4 steps) on 16 vCPUs (AMD EPYC), summing to 3.8 min."]}}